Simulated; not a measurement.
{"title": "Selective deposition: a molecule's loss from a full layer of AcOH [acetic acid] on amorphous SiO₂ with 4.1 OH per nm², by NH₃ [ammonia]", "notation": "A star marks what is bound to the surface. Where an atom or a bond is called the face's, it may be the layer's.", "scope": "Only a few sorts of loss were searched, and “the by-product” is whatever leaves the layer. No other isomer of what leaves was searched.", "series": [{"series": "Selective deposition: a molecule's loss from a layer of AcOH [acetic acid] on each surface, by NH₃ [ammonia]", "what_changes": "the surface"}, {"series": "Selective deposition: a molecule's loss from a layer of each inhibitor on amorphous SiO₂ with 4.1 OH per nm², by NH₃ [ammonia]", "what_changes": "the inhibitor"}, {"series": "Selective deposition: a molecule's loss from a layer of AcOH [acetic acid] on amorphous SiO₂ with 4.1 OH per nm², by each co-reactant", "what_changes": "the co-reactant"}], "method": {"slab": "The slab was cut from a glass that the learned potential PET-MAD-S 1.6 quenched from the melt, and that r²SCAN+rVV10 relaxed to zero stress. Its lower part is held, and the cut bonds there are capped with H or OH. That potential chose which silanols to condense, and annealed the top, and r²SCAN+rVV10 then chose among several forms. It carries a layer of C₂H₃O₂ from AcOH, held by O–Si bonds, in place of some of the face's OH (AcOH + OH* → C₂H₃O₂* + H₂O), with 5 in the cell, or 3.4 per nm². Learned potentials proposed that packing, and it's full by our own criterion. For each sort of loss up to three molecules were tried, from the half that the potential finds better held (or the nearest pairs, for a disulfide), and the easiest is given. A weaker one may go sooner, and the last ones later. For this record DFT relaxed all but the 34 held atoms of the slab's 126 (Si₂₉C₁₀H₂₂O₆₅), in a periodic cell of 12.05 by 12.04 Å at 91° (1.45 nm²) that is 30 Å high.", "dft": "Plane-wave PAW DFT, with a cutoff of 540 eV (around which the plane waves fade out), the Γ point alone, Gaussian smearing of 0.01 eV and a dipole correction. Each gas is one molecule in a box, at the same cutoff. Structures were converged on r²SCAN+rVV10's own forces, to 0.03 eV/Å unless a doubt says otherwise, by our optimiser, in which a learned potential only chooses the next point. Each energy is then a single point with a search for lower electronic states, magnetic ones included. The values in HSE06-D3(BJ), optB88-vdW, rev-vdW-DF2 and ωB97M-V are such single points on r²SCAN+rVV10's structures, and not those methods' own minima or saddles.", "search_for_poses": "The bound state is the lowest unreacted one that the searches for reactions met, so only places near the reacting sites were tried.", "search_for_reactions": "The sorts of reaction were chosen by rule, from the molecule's groups and the face's sites. Each was searched with the potential PET-MAD (PET-MAD-S 1.6, learned from r²SCAN without spin), with D3(BJ) added, from many docked starts at a few sites of each kind, by climbing from half-made bonds and by driving them. DFT followed the likeliest paths of the likeliest sorts, going by their tops and by how firmly their products are held. A product is its own path's, and a lower one may lie at another site. A saddle has a negative curvature in DFT, and was followed down on both sides. No barrier was searched for between the gas, the bound state and a path's own start. A lower path, or another reaction altogether, may exist.", "warnings": "The optimiser's points go through the program's interface for dynamics, which can warn of a trajectory's energy whenever the search jumps to an unrelated structure. A real change of electronic state at a given structure shows against its single point, and is then listed as a doubt.", "states": "All of these are r²SCAN+rVV10's, unless a key names another method. An atom's number is its place in the cell, and a bonded neighbour is any atom within about 1.3 times the sum of the covalent radii, which at a saddle can be a mere contact. Energies count from the surface before the step, with any arriving gas far away. An imaginary wavenumber is from DFT's curvature along a direction that the optimiser's model gave, so its size is a lower limit. A slab's gap and edges are those of the whole thin slab at its k-points, surface states and underside included, so they aren't the material's own. Where a molecule has no bound empty level, its LUMO is a state of its box. The dipole is the whole cell's, and is positive where its positive end is on top. Lists of vibrations hold the other atoms still, and so can give a smaller imaginary one. Positions are those of the molecule and the atoms that hold it, with the vacuum along +z."}, "known_errors": ["This method's transition states missed our check against measurements: r²SCAN+rVV10 put 18 of 19, mostly of small molecules on silicon and metals, lower against the gas than experiments do, and was off by 0.38 eV on average (76% of their mean size, or 3.7 decades in a rate at 250 °C), and rev-vdW-DF2 by 0.30 eV (59%). A second check judged r²SCAN+rVV10's mean errors by pass marks that we fixed beforehand. Its measurements are mostly of small molecules, and its desorptions mostly of weakly bound ones, near 200 K. The 55 free-energy barriers to desorption from metals were 22% off, mostly too high, which passes, but is no better than guessing one value for all (rev-vdW-DF2 was 30% off, mostly too low, and misses). Without Au and Ag r²SCAN+rVV10's error is 32%, which would miss. The 31 on bare oxides and graphite were 18% off, which passes (rev-vdW-DF2 was 29% off, and misses). The 20 prefactors of desorption were 1.5 decades off, mostly too high, which only just passes, but is no better than guessing one value for all. The 16 free-energy barriers to a first reaction on metals were 26% off, mostly too low, which misses (rev-vdW-DF2 was 26% off, mostly too low, and misses). The 14 free-energy barriers to a layer's decomposition on metals were 51% off, mostly too high, which misses, and is no better than guessing one value for all (rev-vdW-DF2 was 50% off, and misses). The worst was four times too high, in a perfect layer that left its fragments no free site, and 3 more layers gave no value. The 10 chances that a precursor reacts at a collision were 4.2 decades off, too high in 8, which misses, and is no better than guessing one value for all (rev-vdW-DF2 was 4.0 decades off, too high in 8, and misses). About half of those references are our estimates from the dose that saturates a face, whereas the calculation is for its best site. The 12 chances that H₂ or CH₄ reacts at a collision with a metal were 1.6 decades off, too high in 12, which passes (rev-vdW-DF2 was 1.0 decades off, too high in 10, and passes). The 43 full layers' densities were 27% off, which misses. On metals the outcome was right for 42 of 43 molecules that react on heating, and 18 of 27 that leave whole, which misses. Another 5 of its slowest cases hadn't ended. No rate was checked for a precursor of Mo, Ru or Hf, on a native oxide, or for any precursor on a layer.", "Outside the rates, energies are electronic ones, extrapolated to no smearing, with no zero-point, thermal or entropy terms and no spin–orbit coupling. They hold for this slab and coverage, and the slab's size wasn't varied for this case.", "The layer is one small, perfect patch, and its neighbours' rearranging adds noise to every energy. A molecule beside a gap, a step or an earlier loss may go much sooner. One that has made further bonds to the face or to its neighbours, which this layer leaves out, may go much later.", "These are calculated steps on ideal slabs, and no forecast of whether or where a film grows, even where the methods agree. A rule that we built on such steps called 22 of 50 published cases of selective deposition rightly (44%), where always saying “no selectivity” gets 25.", "The SiO₂ slab isn't in its lowest form. The values here count from the slab as it was prepared, unless they say otherwise."], "doubts": ["This is one patch of 1.5 nm² of one glass, whose sites differ from each other and from other patches'. It has strained small rings, and hollows about 5 Å deep.", "Some of these results are doubtful; see the notes after them."], "binding": {"value": {"quantity": "adsorption energy, which is negative where it binds. With its sign turned it's the barrier to desorption, if none lies in the way of adsorption", "eV": {"r²SCAN+rVV10": -0.53, "HSE06-D3(BJ)": -0.5, "optB88-vdW": -0.6, "rev-vdW-DF2": -0.51, "ωB97M-V": -0.48}, "agreement": "The slab's 5 methods with dispersion agree on the sign, and span 0.12 eV, or 23% of r²SCAN+rVV10's value."}, "held_by": "1 hydrogen bond between its N and the face's H and 1 hydrogen bond between its H and the face's O", "shortest_distances_Å": {"its N to the face's H": 1.63, "its H to the face's O": 2.08}, "states": {"the surface alone": {"bonded_neighbours_Å": {"H91": "O90 0.98", "O109": "C107 1.21"}, "bader_charges_e": {"H91": 0.65, "O109": -1.23}, "gap_eV": {"r²SCAN+rVV10": 5.3, "HSE06-D3(BJ)": 6.62}, "band_edges_from_the_vacuum_eV": {"r²SCAN+rVV10": {"highest_filled": -6.75, "lowest_empty": -1.45}, "HSE06-D3(BJ)": {"highest_filled": -7.69, "lowest_empty": -1.07}}, "dipole_e_Å": -0.04}, "the free molecule": {"bonded_neighbours_Å": {"N127": "H129 1.01, H128 1.01, H130 1.01", "H130": "N127 1.01"}, "bader_charges_e": {"N127": -1.05, "H130": 0.35}, "homo_lumo_gap_eV": {"r²SCAN+rVV10": 6.23, "HSE06-D3(BJ)": 6.76}}, "the bound molecule": {"bonded_neighbours_Å": {"H91": "O90 1.02", "O109": "C107 1.21", "N127": "H129 1.01, H128 1.01, H130 1.02", "H130": "N127 1.02"}, "bader_charges_e": {"H91": 0.64, "O109": -1.23, "N127": -1.1, "H130": 0.43, "sum over the atoms from the gas": 0.07}, "gap_eV": {"r²SCAN+rVV10": 5.14, "HSE06-D3(BJ)": 6.45}, "dipole_e_Å": 0.23}}, "vibrations": {"method": "r²SCAN+rVV10, harmonic, with imaginary wavenumbers written as negative", "moving_atoms": "H4NO", "zero_point_energy_less_the_reactants_eV": 0.08, "wavenumbers_per_cm": [3601, 3538, 3393, 2526, 1676, 1642, 1283, 1157, 1146, 1056, 460, 437, 374, 251, 227, 215, 160, 65]}, "positions_Å": "O90 8.85 4.38 15.00; H91 9.03 4.24 16.00; C107 5.91 3.44 16.66; O109 6.08 4.22 17.57; N127 9.09 4.03 17.62; H128 9.25 3.06 17.86; H129 9.73 4.60 18.16; H130 8.13 4.25 17.90"}, "reactions": [{"sort": "the group's replacement by the co-reactant", "equation": "C₂H₃O₂* + NH₃ → AcOH + NH₂*", "reacting_bonds": {"where_the_path's_search_began": "at a Si atom bonded to four O, for the second molecule that was tried", "bonds_to_form": ["H128–O95", "N127–Si72"], "bonds_to_break": ["N127–H128", "O94–Si72"]}, "outcome": "One saddle was found on the path.", "doubts": ["Some of these results are doubtful; see the notes after them."], "values": [{"quantity": "barrier, from the bound molecule to the highest saddle", "eV": {"r²SCAN+rVV10": 0.77, "HSE06-D3(BJ)": 0.81, "optB88-vdW": 0.88, "rev-vdW-DF2": 0.79, "ωB97M-V": 0.85}, "agreement": "The slab's 5 methods with dispersion span 0.11 eV, or 14% of r²SCAN+rVV10's value."}, {"quantity": "energy of the highest saddle, from the reactants apart", "eV": {"r²SCAN+rVV10": 0.24, "HSE06-D3(BJ)": 0.32, "optB88-vdW": 0.28, "rev-vdW-DF2": 0.28, "ωB97M-V": 0.37}, "agreement": "The slab's 5 methods with dispersion agree on the sign, and span 0.13 eV, or 54% of r²SCAN+rVV10's value."}, {"quantity": "reaction energy with all the products on the surface, from the reactants apart", "eV": {"r²SCAN+rVV10": -0.11, "HSE06-D3(BJ)": -0.12, "optB88-vdW": -0.17, "rev-vdW-DF2": -0.1, "ωB97M-V": -0.12}, "agreement": "The slab's 5 methods with dispersion agree on the sign, and span 0.07 eV, or 64% of r²SCAN+rVV10's value."}, {"quantity": "reaction energy with the by-product in the gas, from the reactants apart", "eV": {"r²SCAN+rVV10": 0.49, "HSE06-D3(BJ)": 0.49, "optB88-vdW": 0.58, "rev-vdW-DF2": 0.46, "ωB97M-V": 0.52}, "agreement": "The slab's 5 methods with dispersion agree on the sign, and span 0.12 eV, or 24% of r²SCAN+rVV10's value."}, {"quantity": "desorption energy of the by-product, which includes the surface's relaxation afterwards, with no barrier searched for", "eV": {"r²SCAN+rVV10": 0.61, "HSE06-D3(BJ)": 0.61, "optB88-vdW": 0.76, "rev-vdW-DF2": 0.56, "ωB97M-V": 0.63}, "agreement": "The slab's 5 methods with dispersion agree on the sign, and span 0.20 eV, or 33% of r²SCAN+rVV10's value."}], "states": [{"state": "the path's start", "is": "a minimum", "energy_eV": 0.05, "lengths_Å": {"H128–O95": 1.7, "N127–Si72": 1.87, "N127–H128": 1.05, "O94–Si72": 1.79}}, {"state": "the saddle", "is": "a saddle", "energy_eV": 0.24, "lengths_Å": {"H128–O95": 1.14, "N127–Si72": 1.79, "N127–H128": 1.38, "O94–Si72": 1.95}, "angles_deg": {"N127–H128–O95": 159, "H128–N127–Si72": 100, "O94–Si72–N127": 84}, "imaginary_wavenumber_per_cm": 370, "bonded_neighbours_Å": {"Si72": "O90 1.63, O60 1.64, O70 1.74, O94 1.95, N127 1.79", "O94": "C93 1.26, Si72 1.95", "O95": "H128 1.14, C93 1.29", "N127": "H129 1.01, H130 1.02, Si72 1.79", "H128": "O95 1.14"}, "bader_charges_e": {"Si72": 3.32, "O94": -1.32, "O95": -1.23, "N127": -1.48, "H128": 0.59}, "gap_eV": {"r²SCAN+rVV10": 5.54, "HSE06-D3(BJ)": 6.73}, "dipole_e_Å": 0.21}, {"state": "the path's end", "is": "a minimum", "energy_eV": -0.11, "lengths_Å": {"H128–O95": 0.97, "N127–Si72": 1.69, "N127–H128": 3.6, "O94–Si72": 3.96}, "bonded_neighbours_Å": {"Si72": "O90 1.63, O60 1.63, O70 1.65, N127 1.69", "O94": "C93 1.21", "O95": "H128 0.97, C93 1.36", "N127": "H129 1.01, H130 1.02, Si72 1.69", "H128": "O95 0.97"}, "bader_charges_e": {"Si72": 3.31, "O94": -1.24, "O95": -1.15, "N127": -1.62, "H128": 0.58}, "gap_eV": {"r²SCAN+rVV10": 5.04, "HSE06-D3(BJ)": 6.19}, "dipole_e_Å": 0.4}, {"state": "the surface after the step", "is": "a minimum", "lengths_Å": {"N127–Si72": 1.7}, "bonded_neighbours_Å": {"Si72": "O90 1.62, O60 1.62, O70 1.65, N127 1.70", "N127": "H129 1.01, H130 1.01, Si72 1.70"}, "bader_charges_e": {"Si72": 3.31, "N127": -1.57}, "gap_eV": {"r²SCAN+rVV10": 5.4, "HSE06-D3(BJ)": 6.57}, "band_edges_from_the_vacuum_eV": {"r²SCAN+rVV10": {"highest_filled": -6.55, "lowest_empty": -1.15}, "HSE06-D3(BJ)": {"highest_filled": -7.32, "lowest_empty": -0.75}}, "dipole_e_Å": 0.34}, {"state": "the leaving gas", "is": "a molecule of C₂H₄O₂", "lengths_Å": {"H128–O95": 0.97}, "bonded_neighbours_Å": {"O94": "C93 1.20", "O95": "H128 0.97, C93 1.36", "H128": "O95 0.97"}, "bader_charges_e": {"O94": -1.23, "O95": -1.15, "H128": 0.59}, "homo_lumo_gap_eV": {"r²SCAN+rVV10": 6.05, "HSE06-D3(BJ)": 7.22}}], "vibrations_at_its_top": {"method": "r²SCAN+rVV10, harmonic, with imaginary wavenumbers written as negative", "moving_atoms": "C2H6NO3Si", "zero_point_energy_less_the_reactants_eV": 0.05, "wavenumbers_per_cm": [3594, 3490, 3160, 3121, 3049, 1778, 1649, 1584, 1476, 1458, 1436, 1402, 1373, 1172, 1057, 1037, 1025, 964, 927, 875, 764, 691, 628, 622, 540, 453, 431, 429, 405, 283, 261, 231, 206, 174, 130, 102, 89, 66, -382]}, "positions_Å": {"the saddle": "O60 8.00 5.98 13.05; O70 9.55 6.96 14.77; Si72 8.04 6.10 14.69; O90 8.48 4.81 15.58; C92 4.42 4.11 15.52; C93 5.51 5.12 15.60; O94 6.28 5.27 14.62; O95 5.59 5.84 16.66; H96 4.34 3.58 16.47; H97 4.60 3.41 14.71; H98 3.47 4.62 15.35; N127 7.18 7.40 15.57; H128 6.34 6.64 16.37; H129 7.82 8.08 15.96; H130 6.54 7.91 14.97", "the surface after the step": "O60 8.02 5.90 13.00; O70 9.68 6.83 14.87; Si72 8.53 5.70 14.53; O90 9.21 4.23 14.57; N127 7.30 5.88 15.70; H129 7.01 6.82 15.92; H130 6.49 5.30 15.58"}, "notes_on_the_results": {"doubts": ["The path's start lies 0.59 eV above the adsorbed complex. No path up to it was converged, so a higher saddle may lie there."]}}], "rates": {"about": "Rates are by transition-state theory, from each named method's energies on r²SCAN+rVV10's structures, with a value for each temperature. The spread is the range of the methods' logarithms. rev-vdW-DF2 and optB88-vdW are close kin, so their agreement shows little. Gases are ideal, with their translation, rigid rotation, symmetry number and spin. Calculated vibrations are r²SCAN+rVV10's harmonic ones, of the whole molecule and of the surface's light atoms that it engages. A small imaginary one counts as real, and any under 50 cm⁻¹ is raised to that. Every site is taken to cover 0.2 nm², to match the calculated one, to ignore its neighbours and to trap each molecule that strikes it while it's empty. Desorption follows from that by detailed balance. “At once” marks a constant over kT/h, about 10¹³ s⁻¹, where this theory fails and no spread is given. A reaction's rate is how fast an unreacted site is converted for good, if that were its only reaction. A layer's group that leaves as a molecule counts as lost only once it's in the gas. The rate includes the wait for a molecule, so it can't exceed the collisions, and methods that all reach that limit may still differ on the barrier. Tunnelling, other conformers and a weakly bound molecule's free gliding are left out, so the spread isn't the whole error. These are single steps on an ideal face, and not rates of growth.", "celsius": [150, 250, 350, 450], "gas_pressure_Pa": 10, "log10_collisions_with_a_site_per_second": [4.8, 4.7, 4.7, 4.7], "the_whole_molecule": {"vibrations": "calculated", "entropy_of_adsorption_J_per_mol_K_at_250_C_and_1_bar": -135, "desorption": {"log10_prefactor_per_second_at_250_C": 15.6, "arrhenius_activation_energy_eV_at_250_C": {"r²SCAN+rVV10": 0.43, "rev-vdW-DF2": 0.4, "optB88-vdW": 0.5, "HSE06-D3(BJ)": 0.39, "ωB97M-V": 0.38}, "log10_rate_constant_per_second": {"r²SCAN+rVV10": [10.4, 11.4, 12.1, 12.6], "rev-vdW-DF2": [10.8, 11.7, 12.3, 12.7], "optB88-vdW": [9.7, 10.8, 11.6, 12.1], "HSE06-D3(BJ)": [10.9, 11.8, 12.4, 12.8], "ωB97M-V": [11.1, 12.0, 12.5, 12.9], "spread": [1.4, 1.2, 0.9, 0.8]}}, "log10_share_of_sites_taken_if_it_did_not_react": {"r²SCAN+rVV10": [-5.7, -6.7, -7.4, -7.9], "rev-vdW-DF2": [-6.0, -7.0, -7.6, -8.1], "optB88-vdW": [-4.9, -6.1, -6.9, -7.4], "HSE06-D3(BJ)": [-6.1, -7.1, -7.7, -8.1], "ωB97M-V": [-6.3, -7.2, -7.8, -8.3], "spread": [1.4, 1.1, 0.9, 0.9]}}, "reactions": [{"equation": "C₂H₃O₂* + NH₃ → AcOH + NH₂*", "vibrations": "calculated", "over_its_transition_state_from_the_bound_molecule": {"log10_prefactor_per_second_at_250_C": 11.0, "arrhenius_activation_energy_eV_at_250_C": {"r²SCAN+rVV10": 0.71, "rev-vdW-DF2": 0.72, "optB88-vdW": 0.82, "HSE06-D3(BJ)": 0.75, "ωB97M-V": 0.79}, "log10_rate_constant_per_second": {"r²SCAN+rVV10": [2.6, 4.2, 5.3, 6.1], "rev-vdW-DF2": [2.4, 4.1, 5.2, 6.0], "optB88-vdW": [1.3, 3.1, 4.4, 5.3], "HSE06-D3(BJ)": [2.1, 3.8, 5.0, 5.8], "ωB97M-V": [1.6, 3.4, 4.7, 5.5], "spread": [1.3, 1.1, 0.9, 0.8]}}, "log10_reverse_rate_constant_per_second": {"r²SCAN+rVV10": [7.7, 8.3, 8.7, 9.0], "rev-vdW-DF2": [7.4, 8.1, 8.5, 8.9], "optB88-vdW": [6.4, 7.3, 7.9, 8.3], "HSE06-D3(BJ)": [6.7, 7.5, 8.1, 8.5], "ωB97M-V": [6.0, 7.0, 7.6, 8.1], "spread": [1.7, 1.3, 1.1, 0.9]}, "desorption_of_its_by_product": {"log10_prefactor_per_second_at_250_C": 16.8, "arrhenius_activation_energy_eV_at_250_C": {"r²SCAN+rVV10": 0.5, "rev-vdW-DF2": 0.44, "optB88-vdW": 0.65, "HSE06-D3(BJ)": 0.5, "ωB97M-V": 0.52}, "log10_rate_constant_per_second": {"r²SCAN+rVV10": [10.9, 12.0, 12.8, "at once"], "rev-vdW-DF2": [11.5, 12.5, "at once", "at once"], "optB88-vdW": [9.1, 10.6, 11.6, 12.2], "HSE06-D3(BJ)": [10.8, 12.0, 12.7, "at once"], "ωB97M-V": [10.6, 11.8, 12.6, 13.1], "spread": [2.4, 1.9, null, null]}}, "log10_chance_that_a_colliding_molecule_reacts_before_it_leaves": {"r²SCAN+rVV10": [-7.9, -7.3, -6.8, -6.5], "rev-vdW-DF2": [-8.3, -7.6, -7.1, -6.7], "optB88-vdW": [-8.4, -7.7, -7.2, -6.8], "HSE06-D3(BJ)": [-8.8, -8.0, -7.4, -7.0], "ωB97M-V": [-9.5, -8.5, -7.9, -7.4], "spread": [1.6, 1.2, 1.1, 0.9]}, "log10_rate_per_site_per_second": {"r²SCAN+rVV10": [-3.1, -2.5, -2.1, -1.8], "rev-vdW-DF2": [-3.5, -2.9, -2.4, -2.1], "optB88-vdW": [-3.6, -2.9, -2.4, -2.1], "HSE06-D3(BJ)": [-4.0, -3.2, -2.7, -2.3], "ωB97M-V": [-4.7, -3.8, -3.2, -2.7], "spread": [1.6, 1.3, 1.1, 0.9]}}]}, "notes_on_the_results": {"doubts": ["The layer is crowded, in that its weakest molecule gains 0.3 eV less than a lone one in r²SCAN+rVV10. Any one molecule's loss can relieve that, so a fast loss may only thin the layer."]}, "run_times": ["r²SCAN+rVV10 relaxation, with the learned potential PET-MAD choosing the steps, 5 runs (122 to 130 atoms): 54 to 192 s each on 16 vCPUs (AMD EPYC).", "r²SCAN+rVV10 single point, with a search for lower electronic states, 8 runs (122 to 130 atoms): 60 to 98 s each on 16 vCPUs (AMD EPYC).", "r²SCAN+rVV10 relaxation of a molecule in the DFT code, with the learned potential PET-MAD choosing the steps, 2 runs (4 to 8 atoms): 15 to 23 s each on 8 vCPUs (AMD EPYC).", "r²SCAN+rVV10 single point of a molecule in the DFT code, with a search for lower electronic states, 2 runs (4 to 8 atoms): 16 to 23 s each on 8 vCPUs (AMD EPYC).", "search for the step's paths with the learned potential PET-MAD and D3(BJ) (130 atoms): 4,713 s on 32 vCPUs (AMD EPYC).", "r²SCAN+rVV10 search for saddles and their ends in the DFT code, with the learned potential PET-MAD choosing the steps (130 atoms): 826 s on 16 vCPUs (AMD EPYC).", "anneals by molecular dynamics, and relaxations with a learned potential, and not DFT (122 atoms): 54 s on one shared H100.", "rev-vdW-DF2 single point of a molecule in the DFT code, with a search for lower electronic states, 2 runs (4 to 8 atoms): 9 to 23 s each on 8 vCPUs (AMD EPYC).", "optB88-vdW single point of a molecule in the DFT code, with a search for lower electronic states, 2 runs (4 to 8 atoms): 11 to 23 s each on 8 vCPUs (AMD EPYC).", "HSE06-D3(BJ) single point of a molecule in the DFT code, with a search for lower electronic states, 2 runs (4 to 8 atoms): 10 to 25 s each on 8 vCPUs (AMD EPYC).", "ωB97M-V single point of a molecule in the DFT code, with a search for lower electronic states, 2 runs (4 to 8 atoms): 28 to 64 s each on 8 vCPUs (AMD EPYC).", "rev-vdW-DF2 single point, with a search for lower electronic states (126 atoms): 63 s on 16 vCPUs (AMD EPYC).", "optB88-vdW single point, with a search for lower electronic states (126 atoms): 57 s on 16 vCPUs (AMD EPYC).", "HSE06-D3(BJ) single point, with a search for lower electronic states (126 atoms): 15 s on one H200.", "ωB97M-V single point, with a search for lower electronic states (126 atoms): 29 s on one H100.", "rev-vdW-DF2 single points on 4 structures in the DFT code, with a search for lower electronic states (130 atoms): 227 s on 16 vCPUs (AMD EPYC).", "optB88-vdW single points on 4 structures in the DFT code, with a search for lower electronic states (130 atoms): 239 s on 16 vCPUs (AMD EPYC).", "HSE06-D3(BJ) single points on 4 structures in the DFT code, with a search for lower electronic states (130 atoms): 53 s on one H200.", "ωB97M-V single points on 4 structures in the DFT code, with a search for lower electronic states (130 atoms): 110 s on one H200.", "r²SCAN+rVV10 force constants by finite differences in the DFT code, 7 runs (122 to 130 atoms): 158 to 1,132 s each on 16 vCPUs (AMD EPYC).", "r²SCAN+rVV10 force constants by finite differences in the DFT code, 2 runs (4 to 8 atoms): 62 to 173 s each on 8 vCPUs (AMD EPYC)."]}